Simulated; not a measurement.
{"formula": "TiV3N4", "space_group": "Pm-3m", "property": "core-level shift in X-ray photoemission", "of": {"line": "Ti 2p", "reference": "titanium, in space group 194"}, "method": {"name": "r²SCAN without spin–orbit coupling, with a core electron lifted to the Fermi level on one atom in a supercell of 64 atoms, and the valence electrons relaxed (ΔSCF), with collinear spins in the supercells of both the crystal and the reference. Our own script subtracts the reference crystal's result", "program": "VASP 6.6.1", "known_error": "Our only tests on magnets were ten lines of Fe, Co, Ni, NiO, Co₃Sn₂S₂, CuBi₂O₄ and VN (to which r²SCAN gives moments), of which divalent Cu's lay 1.5 eV below the measured one, and the others from 0.7 below to 0.4 above, while in ionic oxides without moments most lines were about 1 eV too high. Those tests allowed no spin in the references, or in crystals without moments."}, "notes": ["A positive shift is a higher binding energy than the reference's. The initial-state part is from the level's depth in the ground state, and the screening part is positive where the hole is screened less well than in the reference. Satellites, vibrations and surfaces are left out.", "The reference was calculated at its measured structure.", "The remaining notes are on the crystal's structure and ground state.", "r²SCAN can give a metal moments that are too large, or that the real one lacks, and can choose the wrong order."], "caution": "The crystal's structure or ground state is in some doubt; see the notes after the results.", "structure": {"cell": {"a": 4.18}, "sites": [["Ti", "1a", 0, 0, 0], ["V", "3c", 0, 0.5, 0.5], ["N", "1b", 0.5, 0.5, 0.5], ["N", "3d", 0.5, 0, 0]], "relaxed_in": "r²SCAN", "starting_structure": "an ordered model of a disordered alloy, made by putting other elements into a structure from the Materials Project or the Crystallography Open Database and relaxing it with the learned potential PET-OMat"}, "values": {"binding_energy_from_the_fermi_level_eV": 455.16, "binding_energy_shift_eV": 1.36, "initial_state_part_eV": 1.33, "screening_part_eV": 0.04, "counted_from": "the Fermi level", "reference_counted_from": "the Fermi level"}, "ground_state": {"method": "r²SCAN", "program": "our DFT code", "energy_above_hull_meV_per_atom": 70, "magnetic_order": "antiferromagnetic"}, "notes_on_the_results": {"notes": ["The spins were started in the crystal's antiferromagnetic order. The hole changes its atom's valence moment from 0.0 to 1.4 μB. A real line then has satellites, and this is the energy of its best screened part.", "In the reference, the hole changes its atom's moment from 0.0 to 2.2 μB, which is part of the screening there.", "The level's depth is from the crystal's own cell, and the screening part from two runs of the supercell with the same settings, with the hole and without. There the hole's atom is a species of its own, and the others may have softer PAW files. In the reference, the hole's atom was started with 2 μB, which lasts only with the hole, and the energy with the hole was minimised directly, since mixing can lose that moment. A moment can lower a hole's energy by tenths of an eV, so this shift shouldn't be set beside one that was calculated without spin. No other start or filling of the orbitals was tried. With the hole, the reference's other atoms take moments of up to 0.4 μB, so its energy may depend somewhat on the supercell's size.", "The remaining notes are on the crystal's structure and ground state.", "In its magnetic order, a distortion strains the crystal by up to 0.5%, which is averaged out in the structure that is given."]}, "run_times": {"this_property": ["VASP, r²SCAN ground state with its core levels, 2 runs: 37 s (2 atoms, 6,776 k-points) and 13 min (16 atoms, 676 k-points, spin-polarised) on 16 vCPUs (AMD EPYC).", "VASP, r²SCAN ΔSCF core-level binding energy from a ground state and a core-hole run, 2 runs (spin-polarised): 47 min (36 atoms, 4×4×4 k-mesh) and 2.1 h (64 atoms, 54 k-points) on 16 vCPUs (AMD EPYC).", "Together these used 49 vCPU-hours.", "Its runs, timed or not, include those on its reference."]}}